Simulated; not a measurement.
{"formula": "Y6PtSn2", "space_group": "P-62m", "property": "electric field gradients and quadrupole couplings", "method": {"name": "r²SCAN", "program": "dft", "known_error": "These runs use the DFT code's usual PAW data, as the ground state did."}, "notes": ["The gradients are for atoms at rest. Vzz is the tensor's principal value of largest size. A site's number counts its element's sites in the structure's order.", "Spin–orbit coupling is left out, which can move the gradients at and beside Pt and Sn. In our tests it moved some heavy elements' by next to nothing, and Bi's in Bi₂Se₃ by over half.", "We haven't compared a gradient at Pt with measurement, so the known error doesn't cover it.", "The gradients are those of the magnetic state, whose order, uneven filling of the orbitals or slight distortion can give a site a gradient or an asymmetry that the structure's symmetry forbids. Where it makes a site's atoms differ, the largest is given.", "The remaining notes are on the crystal's structure and ground state.", "r²SCAN can give a metal moments that are too large, or that the real one lacks, and can choose the wrong order."], "caution": "Some of these results are doubtful; see the notes after them.", "values": {"sites": {"Y1": {"Vzz_1e21_V_per_m2": -1.36, "asymmetry": 0.09}, "Y2": {"Vzz_1e21_V_per_m2": 2.39, "asymmetry": 0.19}, "Pt": {"Vzz_1e21_V_per_m2": 30.5, "asymmetry": 0.0, "Vzz_axis": "along c"}, "Sn": {"Vzz_1e21_V_per_m2": 7.74, "asymmetry": 0.0}}}, "structure": {"cell": {"a": 8.384, "c": 4.128}, "sites": [["Y", "3f", 0.4023, 0, 0], ["Y", "3g", 0.7549, 0, 0.5], ["Pt", "1a", 0, 0, 0], ["Sn", "2d", "1/3", "2/3", 0.5]], "relaxed_in": "r²SCAN", "starting_structure": "a calculated one from the Alexandria database"}, "ground_state": {"method": "r²SCAN", "program": "dft", "energy_above_hull_meV_per_atom": 35, "magnetic_order": "ferromagnetic"}, "notes_on_the_results": {"notes": ["By Löwdin's projections in the DFT code, Pt's d orbitals hold 8.95 electrons, and dxy + dx²−y² − (dxz + dyz)/2 − dz² is +0.03, with z along the axis of Vzz. These counts move charge from anions to cations, so they compare only between sites with like neighbours, and to about 0.03 electron. A positive imbalance makes Vzz more positive, but uneven p orbitals, which aren't counted, often outweigh it.", "The gradient at Pt is what is left of large parts that cancel.", "At Y1, Y2 and Sn, a coarser mesh of k-points may change the gradient by up to a quarter, or by 0.04 × 10²¹ V/m² where it is small."]}, "run_times": {"this_property": ["r²SCAN single point with electric field gradients (9 atoms, 2,000 k-points, spin-polarised): 2.5 min on 16 vCPUs (Intel Xeon).", "r²SCAN single point with electric field gradients on a coarser k-mesh as a check (9 atoms, 1,024 k-points, spin-polarised): 3.4 min on 4 vCPUs (Intel Xeon).", "r²SCAN single point (9 atoms, 432 k-points, spin-polarised): 77 s on 4 vCPUs (AMD EPYC).", "Together these used 59 vCPU-minutes."]}}